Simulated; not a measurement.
{"formula": "Ba2RhGa", "space_group": "R3m", "property": "electron–phonon coupling and superconductivity", "method": {"name": "An attempt at harmonic phonons and their coupling to the electrons by linear response in r²SCAN, without spin–orbit coupling, and then at the isotropic Eliashberg equations, with an assumed μ* of 0.13, the conventional value (arXiv:cond-mat/9604124), which we take at the phonons' root mean square energy", "program": "dft", "known_error": "In our tests on 39 superconductors it gave 0.3 to 5.5 times the measured transition temperature, and typically 1.3 times, on 20 its λ was typically 1.5 times the value inferred from experiment, and a few metals that hardly superconduct, or don't, got transitions of up to 12 K."}, "notes": ["The second relaxation and the linear response have no dispersion forces."], "caution": "Some of these results are doubtful; see the notes after them.", "structure": {"cell": {"a": 4.381, "c": 26.197}, "sites": [["Ba", "3a", 0, 0, 0], ["Ba", "3a", 0, 0, 0.1677], ["Rh", "3a", 0, 0, 0.4168], ["Ga", "3a", 0, 0, 0.7505]], "relaxed_in": "r²SCAN+rVV10", "starting_structure": "a calculated one from the Open Quantum Materials Database"}, "values": {"electron_phonon_coupling_lambda": null, "superconducting_temperature_K": null}, "ground_state": {"method": "r²SCAN+rVV10", "program": "dft", "energy_above_hull_meV_per_atom": 22, "magnetic_order": "ferromagnetic", "kind_of_order_is_decided_in_this_method": false}, "notes_on_the_results": {"notes": ["No value is given. The ground state has moments, which a run in PBEsol didn't keep, and this calculation is of the crystal without them.", "The run's numbers follow all the same. They may be far off.", "The DFT code relaxed the crystal again in r²SCAN, where its volume is 3.4% larger. Linear response gave its harmonic phonons and their coupling to the electrons, on a mesh that stands for a supercell 16 Å wide. The electrons' smearing of 0.4 eV, with which the phonons were calculated, can hide a weak charge-density wave. For the sums over the Fermi surface, the phonons and their coupling were interpolated onto a much denser mesh.", "Coupling: λ = 0.57, with 1.03 states per eV per atom at r²SCAN's Fermi level. The density of states is averaged over much less than 0.1 eV, and a mean over that range differs from it. The phonons that couple have a logarithmic mean of 6.2 meV and a root mean square of 9.6 meV, so λ⟨ω²⟩ = 53 meV². That product goes inversely as the mass of the atoms that move, so it weighs light atoms most, and compares the strength of scattering only between crystals of like masses. The highest phonon is 23.0 meV.", "Phonons under 6.9 meV give half of λ. By wavevector, the 29% of the zone that couples most strongly gives half. The three lowest of the 12 branches give 45%. By the atoms that move, Ba gives 0.32, Rh gives 0.17 and Ga gives 0.09.", "Transition: the isotropic Eliashberg equations give 0.80 K with an assumed repulsion of μ* = 0.13 at the phonons' root mean square energy, 1.3 K with 0.10 and 0.47 K with 0.16. McMillan's formula gives 0.99 K, and Allen and Dynes's 1.0 K.", "The anisotropic equations, which let the gap vary over the Fermi surface as it can in a clean crystal, and follow the density of states away from the Fermi level, give 1.1 K. At a quarter of that temperature, the middle 90% of the states at the Fermi level have gaps of 0.10 to 0.22 meV, a spread of 78% of their mean.", "The coupling makes the electrons 1 + λ = 1.57 times as heavy, and with that their heat capacity over the temperature is γ = 15.23 mJ/(mol K²) per formula unit. The bands alone give a plasma energy of E = 2.1 eV and a Fermi speed of v = 0.25 × 10⁶ m/s, in the mean over directions. Without defects, the London penetration depth is then ħc√(1 + λ)/E = 118 nm. Mitrović's fit gives a superconducting gap of Δ = 0.123 meV for the isotropic transition, and so a coherence length of ħv/(πΔ(1 + λ)) = 270 nm.", "With an eighth of the points on the mesh for the Fermi surface, λ comes out 1% higher, and the transition within 0.1 K. The full mesh's density of states is within 3% of the converged one. There were 2 runs, in which the phonons' mesh, the k-points and the Fermi surface's mesh stood for supercells of the following widths. At 14, 27 and 81 Å, the softest phonons depended much on their interpolation, and λ was 0.57. The run at 16, 31 and 93 Å gave this result. At q = (0, 0, 1.5) and q = (0.5, 0, 0.5) in the reciprocal axes of the cell that is given, where a distortion would double the primitive cell, the phonons are merely interpolated, so an instability there could be missed. Plainly interpolated, some phonons would be imaginary, and only their correction on a finer mesh of k-points makes them real, so λ is rougher than usual.", "The remaining notes are on the crystal's structure and ground state.", "The crystal's relaxation began in space group Cm with 4 atoms in the primitive cell, and ended within 0.03 Å of the higher symmetry of space group R3m.", "The magnetic order is undecided, since no order with opposed spins was tried. DFT often gives a metal weak moments that the real one lacks, so this one's may not be real."]}, "run_times": {"this_property": ["r²SCAN single point (4 atoms, 64 k-points): 5 s on 4 vCPUs (Intel Xeon).", "r²SCAN relaxation, 2 runs (4 atoms, 5 steps): 22 s (196 k-points) and 29 s (338 k-points) on 4 vCPUs (Intel Xeon).", "r²SCAN relaxation (4 atoms, 1,350 k-points, 3 steps): 12 s on 16 vCPUs (Intel Xeon).", "r²SCAN DFPT electron–phonon coupling with its ground state, Boltzmann resistivity and Eliashberg equations, 2 runs (4 atoms): 13 min (128 k-points, 16-point q-mesh, 3,456-point fine k- and q-mesh) and 72 min (200 k-points, 25-point q-mesh, 5,400-point fine k- and q-mesh) on 16 vCPUs (Intel Xeon).", "Together these used 23 vCPU-hours."]}}